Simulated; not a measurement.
{"formula": "MnGaSe3", "space_group": "Cmc2_1", "property": "Bader charges", "method": {"name": "r²SCAN+rVV10, with Bader's analysis of the density", "program": "our DFT code", "known_error": "In our tests on over 100 crystals, our DFT code's and VASP's mean charges of an element differed by 0.01 e in the median, and by about 0.3 e at most, in perchlorates, where our DFT code's match a calculation with all the electrons."}, "notes": ["Sites are numbered by element in the order of the structure's list, and are given only where an element's atoms differ by 0.05 e or more.", "A Bader charge is not an oxidation state: in a salt it's usually smaller, and in an alloy it also counts how the atoms share the space.", "Our own script averages the atoms' charges, and gives any maximum of the density on a bond between two like atoms of a non-metal or metalloid to those atoms.", "Electrons between the atoms, as in an electride, count as an atom's unless the density has a maximum there.", "The remaining notes are on the crystal's structure and ground state.", "Without a U, r²SCAN+rVV10 can turn an insulating sulfide or selenide with moments into a metal, as r²SCAN did GaV₄S₈ in our tests, though most such metals had no gap in HSE06 either.", "r²SCAN+rVV10 can give a metal moments that are too large, or that the real one lacks, and can choose the wrong order."], "values": {"mean_charges_e": {"Mn": 1.19, "Ga": 1.06, "Se": -0.75}, "charges_of_unlike_sites_e": {"Se1": -0.71, "Se2": -0.81, "Se3": -0.73}, "mean_basin_volumes_Å3": {"Mn": 11.4, "Ga": 14.2, "Se": 29.5}}, "structure": {"cell": {"a": 3.783, "b": 19.388, "c": 6.225}, "sites": [["Mn", "4a", 0, 0.1688, 0], ["Ga", "4a", 0, 0.3809, 0.0689], ["Se", "4a", 0, 0.0625, 0.7319], ["Se", "4a", 0, 0.2724, 0.2723], ["Se", "4a", 0, 0.3931, 0.6911]], "relaxed_in": "r²SCAN+rVV10", "starting_structure": "a calculated one from the Alexandria database"}, "ground_state": {"method": "r²SCAN+rVV10", "program": "our DFT code", "energy_above_hull_meV_per_atom": 26, "magnetic_order": "ferromagnetic"}, "run_times": {"this_property": ["Our DFT code, r²SCAN+rVV10 single point with Bader charges (10 atoms, 400 k-points, spin-polarised): 60 s on 16 vCPUs (AMD EPYC)."]}}